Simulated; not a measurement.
{"formula": "PbTiO3", "space_group": "P4mm", "property": "relaxed structure and ground state", "method": {"name": "r²SCAN", "program": "dft", "spin_orbit_shift_from": {"band gap": "r²SCAN+SOC", "formation energy": "r²SCAN+SOC"}, "in_general": "The crystal is relaxed with density functional theory in a plane-wave PAW code, using r²SCAN, a meta-GGA functional, with spin. DFT starts from a learned potential's guess (PET-MAD or PET-OMat) where that lies near the starting structure, and from the starting structure too where the guess goes far. A few collinear magnetic orders are tried wherever a moment survives, and the relaxation keeps the starting symmetry unless such an order lowers it. All this is at 0 K, for perfectly ordered crystals, without zero-point energy, spin–orbit coupling, a Hubbard U or long-range dispersion forces."}, "structure": {"cell": {"a": 3.842, "c": 4.486}, "sites": [["Pb", "1a", 0, 0, 0], ["Ti", "1b", 0.5, 0.5, 0.4515], ["O", "1b", 0.5, 0.5, 0.8397], ["O", "2c", 0.5, 0, 0.3486]], "relaxed_in": "r²SCAN", "starting_structure": "a measured one from the Crystallography Open Database", "before_relaxation": {"space_group": "P4mm", "cell": {"a": 3.899, "c": 4.15}, "sites": [["Pb", "1a", 0, 0, 0], ["Ti", "1b", 0.5, 0.5, 0.4618], ["O", "1b", 0.5, 0.5, 0.887], ["O", "2c", 0.5, 0, 0.385]]}}, "values": {"volume_Å3_per_atom": 13.24, "density_g_per_cm3": 7.6, "formation_energy_eV_per_atom": -2.544, "cohesive_energy_eV_per_atom": 5.75, "band_gap_eV": 2.15, "least_direct_gap_eV": 3.15, "formation_energy_with_spin_orbit_eV_per_atom": -2.479, "band_gap_with_spin_orbit_eV": 2.13, "magnetic_order": "none"}, "measured": ["Measured at 298 K: a = 3.899 Å and c = 4.150 Å (Yoshiasa et al., Acta Crystallographica B, 2016; COD 2107521). The relaxed volume is 5.0% larger. In the measured cell, the relaxed fractional coordinates put every atom within 0.11 Å of its measured place."], "notes_on_the_results": {"notes": ["Relaxed PbTiO₃: space group P4mm, 5 atoms in the primitive cell, 13.24 Å³ per atom, 7.60 g/cm³", "Neighbours: Pb has 8 O (4 at 2.48 and 4 at 2.81 Å). Ti has 5 O (1 at 1.74 and 4 at 1.98 Å) [TiO₅ square pyramid]. O1 has 1 Ti at 1.74 Å and 4 Pb at 2.81 Å. O2 has 2 Ti at 1.98 Å (153° apart) and 2 Pb at 2.48 Å. The shortest Pb–Ti distance is 3.39 Å, Pb–Pb 3.84 Å and Ti–Ti 3.84 Å.", "Formation energy: −2.544 eV per atom, from fcc Pb (space group Fm-3m), ω-Ti (space group P6/mmm, lower in r²SCAN than its usual form) and O₂ molecules.", "Magnetism: no moments survive from a start with parallel spins.", "Band gap (r²SCAN): 2.15 eV, indirect, from X to Z. The least direct gap is 3.15 eV, at a point near k = (0.05, 0.05, 0.5). Here k is in the reciprocal axes of the conventional cell.", "Band gap in r²SCAN, with spin–orbit coupling: 2.13 eV, against 2.15 eV without it. With it the least direct gap is 3.11 eV.", "In r²SCAN the coupling raises the formation energy by 0.065 eV per atom, to −2.479."]}, "run_times": {"this_calculation": ["r²SCAN single point, 2 runs (5 atoms): 4 s (5×5×5 k-mesh) and 6 s (150 k-points, spin-polarised) on 4 vCPUs (Intel Xeon).", "r²SCAN relaxation, 3 runs (5 atoms): from 5 s (150 k-points, 2 steps) to 8 s (588 k-points, 2 steps) on 4 vCPUs (Intel Xeon), summing to 21 s.", "r²SCAN single point with band energies, 4 runs (5 atoms, 150 k-points): from 4 s (bands at 10 k-points) to 8 s (bands at 91 k-points) on 4 vCPUs (Intel Xeon), summing to 24 s.", "r²SCAN+SOC single point with band energies (5 atoms, 5×5×5 k-mesh, bands at 12 k-points): 8 s on 4 vCPUs (Intel Xeon).", "Together these used 4.2 vCPU-minutes."]}}